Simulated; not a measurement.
{"film": "amorphous Ga–Zn oxide (Ga:Zn = 5:1)", "defect": "one added H", "method": "Plane-wave PAW DFT in VASP 6.6.1, with the potentials In_d, Ga_d_GW, Zn, O and H, at 450 eV, in a periodic amorphous cell of about 72 metal atoms, made self-consistent at the one k-point (¼, ¼, ¼). Each run begins with a rough one in PBEsol, which in a charged cell gives a BRMIX warning, as it starts from neutral atoms. Every run is a single point at a structure that r²SCAN relaxed in our DFT code, in a cell that a learned potential had quenched. A defect's structure is a minimum from a search about one site. It needn't be the lowest there, nor its charge the stable one. The cell has one defect for about 100 O, and a uniform background cancels any charge. Its O are matched to the perfect film's by the least movement, which also names any vacant site, and a distance from the defect is from the nearest of that site and its H. r²SCAN and LAK are meta-GGAs, and HSE06 is a screened hybrid. A quadrupole coupling, as NMR sees it, is C_Q = eQV_zz/h, where V_zz is the largest principal value in size of the electric field gradient at the nucleus, with the atoms at rest and no spin. η is that tensor's asymmetry, from 0 to 1, and near 1 the sign of C_Q means little. Q is 2.85783 for ²H, −25.58 for ¹⁷O, 772 for ¹¹⁵In, 107 for ⁷¹Ga and 122 for ⁶⁷Zn, in mb (Pyykkö, Mol. Phys. 116, 1328, 2018), the last good to 8%. The cores are frozen, so their polarisation is left out. The atoms described are any H, any hydroxyl's O, the nearest metal to any H on metal and, where electrons are trapped, the nearby metal or pair of metals whose spheres gain most s electrons in r²SCAN. Beside an H, those must also match the metals that hold the electrons in our DFT code. If that leaves no O or no metal, the most changed one is added, which is that within 4 Å whose 1s level the defect moves most, up or down. In, Ga and Zn count as bonded to O within 2.65, 2.35 and 2.5 Å, and to H within 2.45, 2.2 and 2.25, and H to O within 1.3.", "film's_making": "The film is modelled by 8 cubic, periodic and stoichiometric cells of 174 atoms, with no surface and no hydrogen of their own. A learned potential cooled each from a melt, at 10 K/ps from 1,900 to 700 K, at no pressure. r²SCAN relaxed the cells to zero pressure, though a cube keeps a shear stress of about 1 GPa, and aged them: it put a vacancy (neutral, and +2) or a proton at each O, or a hydride beside each metal atom, relaxed, undid that and relaxed again, and kept any form that was over 0.04 eV lower with no O–O or metal–metal bond. A wider search can still find lower ones. A sputtered or ALD film isn't made so, and its structure may differ.", "known_errors": "Against PySCF's r²SCAN with all electrons in 11 small molecules, the gradients at In, Ga and Zn were on average 10 to 12% too small with the usual potentials, and 2 to 4% with semicore ones, which free the next s and p shells. With either they were about 4% too small at O, and 3% too large at H. In four cells of amorphous InGaZnO₄, semicore potentials raised In's by 10%, Ga's by 9% and Zn's by 4%. No value here is corrected for that. In five defects' cells with the usual potentials, a cutoff of 600 eV or four k-points moved an element's in r²SCAN by under 1% on average. No larger cell was tried, and no second code has repeated a film.", "lab_check": "Against seven measured couplings of Zn, Ga and O in crystalline oxides and hydroxides, r²SCAN's median miss was 20%, which misses our bar of 15%, LAK's 20% and HSE06's 18%. r²SCAN's were 20 to 26% too small at three Ga, 43% at the one Zn, and up to 17% too large at three O. With semicore potentials, which we tried afterwards, its median miss was 18%. We found none at In or H, or in a film.", "series": "Quadrupole couplings: added H atoms in amorphous Ga–Zn oxide (Ga:Zn = 5:1)", "cell": {"name": "cell 6, site 113", "atoms_with_no_defect": "Ga60 Zn12 O102", "side_Å": 12.78, "film's_density_g/cm³": 5.2}, "charge": "−1", "hydrogen_is": "a hydroxyl", "atoms_within_4_Å_of_the_defect_or_described_below,_by_their_numbers_in_this_cell,_xyz_in_Å": "H 174: 0.00 0.00 0.00; O 168: 0.18 0.70 -0.73; O 143: -0.28 -1.20 0.82; Ga 17: -1.39 1.70 -0.96; Zn 60: 0.34 -0.73 -2.38; Zn 69: 1.63 1.95 -0.11; Ga 24: 0.63 -2.49 -0.22; Ga 0: 0.06 -0.90 2.58; O 100: -2.01 1.81 0.78; O 131: -0.90 -2.10 -1.65; Ga 38: -2.47 0.28 1.62; O 138: 1.81 -1.84 -1.57; O 79: 1.35 1.99 1.86; O 148: -2.52 0.66 -1.92; O 89: -3.13 -0.98 0.46; O 128: -1.27 0.31 3.07; O 156: 3.39 -0.36 0.32; O 132: 2.62 1.10 -1.92; Ga 30: -2.51 -2.22 -0.78; O 113: 1.84 -0.63 2.83; O 119: 0.36 0.69 -3.62; O 86: 1.90 -2.96 1.17; Ga 59: 2.95 -1.58 1.66; O 111: -0.97 3.29 -1.70; Ga 35: 4.39 1.01 1.27; Ga 54: 2.71 1.05 2.96", "about_this_form": ["Its H is bonded as at charge +1, and metals nearby trap the two further electrons. Except in Ga-rich films with no In, such forms nearly always lie over their site's form at +1 in HSE06, even with the Fermi level at the conduction edge.", "The film doesn't go back once this defect is undone, so its changes include a lasting rearrangement."], "nuclei": [{"nucleus": "²H of atom 174", "is": "a hydroxyl's H", "neighbours_(and_how_many_O_each_metal_has)": "nearest O at 1.027 and 1.48 Å; its O has Ga at 1.87 Å (4 O), Zn at 2.01 Å (4 O), Zn at 2.19 Å (5 O)", "C_Q_MHz": {"r²SCAN": 0.135, "LAK": 0.13, "HSE06": 0.135}, "η": {"r²SCAN": 0.05, "LAK": 0.06, "HSE06": 0.05}}, {"nucleus": "¹⁷O of atom 168", "is": "a hydroxyl's O", "neighbours_(and_how_many_O_each_metal_has)": "Ga at 1.87 Å (4 O), Zn at 2.01 Å (4 O), Zn at 2.19 Å (5 O); H at 1.027 Å", "from_the_defect_Å": 1.03, "in_the_perfect_film": "Ga at 1.81 Å (4 O), Zn at 1.88 Å (3 O), Zn at 1.96 Å (4 O)", "moved_from_there_Å": 0.23, "in_the_perfect_film_in_r²SCAN": {"C_Q_MHz": 5.33, "η": 0.3}, "C_Q_MHz": {"r²SCAN": -3.3, "LAK": -3.53, "HSE06": -3.35}, "η": {"r²SCAN": 0.48, "LAK": 0.43, "HSE06": 0.49}}, {"nucleus": "⁷¹Ga of atom 35", "is": "a metal with a share of the trapped electrons", "neighbours": "O at 1.87, 1.89 and 1.95 Å; nearest metal Ga at 2.39 Å", "from_the_defect_Å": 4.68, "in_the_perfect_film": "O at 1.83, 1.86, 1.86 and 1.91 Å; nearest metal Ga at 2.85 Å", "moved_from_there_Å": 0.7, "s_electrons_gained_in_r²SCAN": 0.11, "in_the_perfect_film_in_r²SCAN": {"C_Q_MHz": -18.7, "η": 0.58}, "C_Q_MHz": {"r²SCAN": 20.0, "LAK": -21.2, "HSE06": 20.9}, "η": {"r²SCAN": 0.94, "LAK": 0.98, "HSE06": 0.98}}, {"nucleus": "⁷¹Ga of atom 54", "is": "a metal with a share of the trapped electrons", "neighbours": "O at 1.85, 1.90, 1.98 and 2.34 Å; nearest metal Ga at 2.39 Å", "from_the_defect_Å": 4.15, "in_the_perfect_film": "O at 1.81, 1.82, 1.84 and 1.85 Å; nearest metal Ga at 3.00 Å", "moved_from_there_Å": 0.17, "s_electrons_gained_in_r²SCAN": 0.07, "in_the_perfect_film_in_r²SCAN": {"C_Q_MHz": -14.0, "η": 0.12}, "C_Q_MHz": {"r²SCAN": -24.4, "LAK": -26.1, "HSE06": -25.6}, "η": {"r²SCAN": 0.29, "LAK": 0.29, "HSE06": 0.28}}], "other_atoms_within_4_Å": {"columns": "the atom (and its neighbours), its distance from the defect in Å, C_Q in MHz in the perfect film in r²SCAN, the same here in r²SCAN, LAK and HSE06, and η here in r²SCAN", "rows": ["O 143 (Ga2, was Ga3) 1.48 5.82 -4.67 -4.38 -4.87 0.54", "Ga 17 (4 O) 2.39 -7.4 13.0 13.1 13.5 0.74", "Zn 60 (5 O, was 4 O) 2.51 20.4 -26.6 -26.9 -27.6 0.08", "Zn 69 (4 O, was 3 O) 2.54 36.9 30.1 30.7 30.2 0.41", "Ga 24 (5 O) 2.58 -5.3 -11.2 -11.3 -11.6 0.78", "Ga 0 (4 O) 2.73 11.9 14.4 14.3 15.0 0.16", "O 100 (Ga3) 2.81 5.72 5.84 5.48 6.02 0.19", "O 131 (Ga2Zn2) 2.82 3.66 3.02 2.86 3.13 0.99", "Ga 38 (4 O, was 5 O) 2.97 -14.6 29.2 29.3 29.9 0.39", "O 138 (Ga3Zn) 3.02 -3.21 -3.09 -2.96 -3.22 0.46", "O 79 (Ga2Zn) 3.04 5.77 4.96 4.62 5.16 0.59", "O 148 (Ga2Zn) 3.24 -3.71 3.73 3.50 3.88 0.86", "O 89 (Ga3Zn) 3.32 -2.22 -3.65 -3.47 -3.78 0.61", "O 128 (Ga3) 3.33 5.91 6.49 6.14 6.67 0.42", "O 156 (Ga3) 3.43 3.37 4.81 4.54 4.99 0.31", "O 132 (Ga2Zn, was Ga3) 3.43 3.94 2.85 -2.69 3.00 0.99", "Ga 30 (4 O) 3.44 -12.8 -13.5 -13.6 -14.2 0.47", "O 113 (Ga3) 3.44 4.39 5.06 4.78 5.22 0.53", "O 119 (Ga2Zn) 3.70 5.09 5.10 4.74 5.31 0.51", "O 86 (Ga3) 3.70 5.05 5.25 4.95 5.40 0.55", "Ga 59 (4 O) 3.74 -20.8 10.4 10.4 10.7 0.73", "O 111 (Ga3) 3.82 5.08 5.30 4.90 5.51 0.60"]}, "run_times": ["r²SCAN ground state, with core levels and field gradients, in VASP, 2 runs (174 to 175 atoms): 408 to 497 s each on 16 vCPUs (AMD EPYC, Intel Xeon).", "LAK ground state, with core levels and field gradients, in VASP (175 atoms): 587 s on 16 vCPUs (AMD EPYC).", "HSE06 ground state, with core levels and field gradients, in VASP (175 atoms): 3,124 s on 16 vCPUs (AMD EPYC)."]}